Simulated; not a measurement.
{"formula": "Cs2HoNp3O12", "space_group": "R-3m", "property": "band gap", "method": {"name": "HSE06, without phonons or spin–orbit coupling", "program": "our DFT code"}, "notes": ["HSE06 exaggerates a metal's splitting of the spins, and can make a half-metal of one that really has no such gap, or no moments.", "The calculation keeps the crystal's symmetry, so it could miss a gap that needs orbitals or charges to order, or atoms to pair.", "The remaining notes are on the crystal's structure and ground state.", "Ho is calculated as trivalent, with its 4f electrons held in the core, so their moment and levels are left out. Its PAW file is pslibrary's, regenerated with an added f projector that was set by agreement with VASP.", "A partly filled 5f shell has several states in r²SCAN, and a calculation can end in one that is up to 0.1 eV per atom above the lowest, with another gap and another ranking of the magnetic orders.", "The ground state's moments on neptunium are the spins alone, without the orbital moments that spin–orbit coupling brings. The real moments on neptunium, and their order, may be quite different, or they may vanish.", "The ground state's values with spin–orbit coupling are our DFT code's without it, plus the changes that VASP finds in r²SCAN, since our DFT code can't add it with our PAW files that hold 4f electrons in the core.", "r²SCAN can give a metal moments that are too large, or that the real one lacks, and can choose the wrong order."], "caution": "Some of these results are doubtful; see the notes after them.", "structure": {"cell": {"a": 7.934, "c": 18.595}, "sites": [["Cs", "6c", 0, 0, 0.3799], ["Ho", "3a", 0, 0, 0], ["Np", "9d", 0.5, 0, 0.5], ["O", "18h", 0.1275, 0.8725, 0.1851], ["O", "18h", 0.1354, 0.8646, 0.9339]], "relaxed_in": "r²SCAN", "starting_structure": "a calculated one from the Alexandria database"}, "values": {"band_gap_eV": 0.0, "gap_of_one_spin_eV": 3.44, "sizes_of_the_largest_moments_within_atomic_spheres_μB": {"Np": 0.64}}, "ground_state": {"method": "r²SCAN", "program": "our DFT code", "energy_above_hull_meV_per_atom": 8, "band_gap_eV": 0.0, "band_gap_with_spin_orbit_eV": 0.0, "magnetic_order_without_4f_moments": "ferromagnetic", "kind_of_order_is_decided_in_this_method": false}, "notes_on_the_results": {"notes": ["The bands touch, cross or nearly do, so any gap is under 0.05 eV.", "The band edges aren't followed once the gap has closed, so how far the bands overlap or have crossed is unknown.", "It is a half-metal in HSE06: the minority spin has a gap of 3.44 eV, with the Fermi level about 0.7 eV above the gap's lower edge.", "In r²SCAN it is a half-metal too.", "The remaining notes are on the crystal's structure and ground state.", "The magnetic order is undecided, since the lowest states are too close to rank with confidence.", "The ground state's Fermi level lies about 0.1 eV above a gap of about 0.5 eV, with 2 electrons between them for every 18 atoms, and less than 0.1 eV below a gap of about 1.2 eV, with 1 hole between them for every 18 atoms. r²SCAN puts the filled 5f levels of neptunium too high and the empty ones too low, which can close a gap, and then makes its magnetic order unreliable. Such salts are usually insulators, so the real crystal may well have a gap."], "on_the_method": {"known_error": "In our tests HSE06 and r²SCAN disagreed on which magnets are half-metals, as on Co₂MnSi and Co₂FeSi, and we have no test of one spin's gap against measurement."}}, "run_times": {"this_property": ["Our DFT code, HSE06 single point with band energies (18 atoms, 50 k-points, bands at 4 k-points, spin-polarised): 5.4 min on 16 vCPUs (Intel Xeon).", "Our DFT code, HSE06 single point with band energies (18 atoms, 50 k-points, bands at 4 k-points, spin-polarised): 4.1 min on 32 vCPUs (Intel Xeon).", "Our DFT code, PBEsol+U single point, 3 runs (18 atoms, 2×2×2 k-mesh, spin-polarised): 23 to 30 s each on 4 vCPUs (Intel Xeon), summing to 78 s.", "Our DFT code, PBEsol+U search for the lowest filling of the orbitals (18 atoms, 2×2×2 k-mesh, spin-polarised, light settings): 1.9 min on 4 vCPUs (Intel Xeon).", "Together these used 3.8 vCPU-hours."]}}